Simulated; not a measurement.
{"formula": "Sr2AuGaP", "space_group": "P2_1/m", "property": "Bader charges", "method": {"name": "r²SCAN+rVV10, with Bader's analysis of the density", "program": "our DFT code", "known_error": "In our tests on over 100 crystals, our DFT code's and VASP's mean charges of an element differed by 0.01 e in the median, and by about 0.3 e at most, in perchlorates, where our DFT code's match a calculation with all the electrons."}, "notes": ["A Bader charge is not an oxidation state: in a salt it's usually smaller, and in an alloy it also counts how the atoms share the space.", "Our own script averages the atoms' charges, and gives any maximum of the density on a bond between two like atoms of a non-metal or metalloid to those atoms.", "Electrons between the atoms, as in an electride, count as an atom's unless the density has a maximum there.", "The values leave out spin–orbit coupling."], "values": {"mean_charges_e": {"Sr": 1.4, "Au": -1.33, "Ga": 0.26, "P": -1.73}, "mean_basin_volumes_Å3": {"Sr": 20.7, "Au": 36.4, "Ga": 17.2, "P": 38.5}}, "structure": {"cell": {"a": 6.375, "b": 4.7, "c": 8.999, "beta": 97.86}, "sites": [["Sr", "2e", 0.1533, 0.25, 0.3497], ["Sr", "2e", 0.2482, 0.25, 0.9209], ["Au", "2e", 0.6762, 0.25, 0.379], ["Ga", "2e", 0.4781, 0.25, 0.6343], ["P", "2e", 0.7452, 0.25, 0.8551]], "relaxed_in": "r²SCAN+rVV10", "starting_structure": "a calculated one from the Alexandria database"}, "ground_state": {"method": "r²SCAN+rVV10", "program": "our DFT code", "energy_above_hull_meV_per_atom": 87, "magnetic_order": "none"}, "run_times": {"this_property": ["Our DFT code, r²SCAN+rVV10 single point with Bader charges (10 atoms, 336 k-points): 20 s on 16 vCPUs (Intel Xeon)."]}}